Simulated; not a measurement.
{"property": "segregation of a dopant, solute or vacancy to a planar fault", "host": "Pt", "host_structure": "fcc", "fault": "coherent twin boundary on (1 1 1)", "guest": "Ni on a site of Pt", "series": ["Guests on sites of Pt at the coherent twin boundary on (1 1 1) in fcc Pt"], "definition": "A segregation energy is that of the cell with the guest at a site, less that with it at the reference, 9.1 Å from the fault's middle. A negative one means that the fault binds the guest.", "method": "r²SCAN, with plane waves and PAW, in a fixed periodic cell of 192 sites, in which the faults lie 18 Å apart and the guest 9.7 Å from its images. The learned potential PET-MAD, which knows no charge, relaxed 15 starts, with the guest or its neighbours pushed off each site. r²SCAN relaxed every atom, from each ideal site, keeping each start's symmetry. The plane waves faded out smoothly about a cutoff of 570 eV, with Gaussian smearing of 0.2 eV, and energies are taken to zero width. It was relaxed on 4×4×1 k-points, and its energy is on 7×7×2. The DFT code's search for lower electronic states ran on each final structure, on the coarser mesh, and included magnetic ones. PBEsol and RPBE repeated the main sites as single points on r²SCAN's structures, at 360 and 360 eV. The structures were scaled by 0.994 for PBEsol and 1.013 for RPBE, which brings the pure host to that functional's own volume. There is no spin–orbit coupling, and no vibration or temperature. Neighbours are listed out to 3.40 Å, or to 1.22 times the nearest one's distance if that is more.", "known_errors": "No segregation energy has been checked directly. The changes that they imply in an intrinsic fault's energy missed their check against four measured alloys of Cu and Ag, with 5 to 10% of solute: all fell, as measured, but the median error was 75% (8 mJ/m²), and the three of Cu fell too far. Wider or longer cells, or denser k-meshes, moved the energies of ten substitutional solutes in nonmagnetic elemental metals by 0.005 eV (5%) on average, and at most by 0.02. Larger cells weren't tried in compounds. A search with three times the starts and no symmetry changed one of 13 cases drawn at random, none of them an interstitial, by over 0.01 eV. That was Ni in TiN, by 0.06, which can leave its site in several directions. A metal's expansion is an estimate, corrected by the finer mesh's stress and a guessed stiffness, and can differ by 0.05 Å from its relaxed structure's.", "segregation_energy_on_the_site_nearest_the_fault's_middle_eV": {"r2SCAN": 0.061, "PBEsol": 0.037, "RPBE": 0.038}, "agreement": "The methods agree on the sign. They span 0.024, or 53% of their mean size.", "lowest_site_near_the_fault": {"height_ang": -4.57, "segregation_energy_eV": {"r2SCAN": -0.022, "PBEsol": -0.015, "RPBE": -0.014}}, "sites": [{"height_ang": 0.0, "segregation_energy_eV": {"r2SCAN": 0.061, "PBEsol": 0.037, "RPBE": 0.038}, "r2SCAN": {"without_the_guest": {"stacking": "hexagonal", "neighbours_ang": "6 Pt at 2.787, 6 Pt at 2.808", "bader_charge_e": -0.01}, "neighbours_ang": "2 Pt at 2.703, 2 Pt at 2.732, 2 Pt at 2.751, 4 Pt at 2.764, 2 Pt at 2.778", "move_off_the_site_ang": 0.02, "bader_charge_e": 0.63, "moment_muB": 1.23, "segregation_on_the_coarser_mesh_eV": 0.056}}, {"height_ang": -2.3, "segregation_energy_eV": {"r2SCAN": -0.002, "PBEsol": 0.004, "RPBE": 0.001}, "r2SCAN": {"without_the_guest": {"stacking": "cubic", "neighbours_ang": "9 Pt at 2.786, 3 Pt at 2.808", "bader_charge_e": 0.0}, "neighbours_ang": "3 Pt at 2.732, 3 Pt at 2.738, 6 Pt at 2.759", "move_off_the_site_ang": 0.02, "bader_charge_e": 0.65, "moment_muB": 1.26, "segregation_on_the_coarser_mesh_eV": -0.002}}, {"height_ang": -4.57, "segregation_energy_eV": {"r2SCAN": -0.022, "PBEsol": -0.015, "RPBE": -0.014}, "r2SCAN": {"without_the_guest": {"stacking": "cubic", "neighbours_ang": "12 Pt at 2.786", "bader_charge_e": 0.0}, "neighbours_ang": "3 Pt at 2.715, 3 Pt at 2.726, 6 Pt at 2.758", "move_off_the_site_ang": 0.01, "bader_charge_e": 0.64, "moment_muB": 1.25, "segregation_on_the_coarser_mesh_eV": -0.027}}, {"height_ang": -6.85, "segregation_energy_eV": {"r2SCAN": -0.005}, "r2SCAN": {"without_the_guest": {"stacking": "cubic", "neighbours_ang": "12 Pt at 2.787", "bader_charge_e": 0.0}, "neighbours_ang": "6 Pt at 2.722, 6 Pt at 2.759", "move_off_the_site_ang": 0.0, "bader_charge_e": 0.64, "moment_muB": 1.24, "segregation_on_the_coarser_mesh_eV": -0.005}}, {"height_ang": -9.12, "role": "the reference", "stands_at_eV": 0.0, "r2SCAN": {"without_the_guest": {"stacking": "cubic", "neighbours_ang": "12 Pt at 2.787", "bader_charge_e": 0.0}, "neighbours_ang": "6 Pt at 2.723, 6 Pt at 2.759", "move_off_the_site_ang": 0.0, "bader_charge_e": 0.64, "moment_muB": 1.24}}], "change_in_the_fault's_energy_for_each_percent_of_those_sites_mJ_per_m2": {"about": "It's an estimate for dilute guests spread at random, with no segregation. One part sums the energies on the 5 atomic planes of Pt nearest the fault, and is uncertain by about 0.6, from the reference alone. The other is from the fault's own stress, as each per cent changes the lattice by −0.069%, taken as alike along all axes.", "r2SCAN": -1.0, "its_parts": {"from_the_sites": 0.3, "from_the_lattice": -1.4}}, "relaxation_volume_at_the_reference_from_the_cell's_pressure_r2SCAN_ang3": -3.2, "clean_fault_r2SCAN": {"energy_mJ_per_m2": 163, "expansion_along_the_normal_ang": 0.04, "volume_for_each_site_ang3": 15.34}, "perfect_crystal_r2SCAN": {"space_group": "Fm-3m (225)", "unstrained_cell_to_which_the_indices_refer": {"a_ang": 3.942, "b_ang": 3.942, "c_ang": 3.942, "alpha": 90.0, "beta": 90.0, "gamma": 90.0}, "bulk_modulus_at_fixed_shape_and_sites_GPa": 271}, "structures_r2SCAN": {"about": "The atoms are those nearest the guest, in Å from it, with z along the fault's normal.", "cell_ang": [[8.361, -4.827, 0.0], [0.0, 9.655, 0.0], [0.0, 0.0, 36.49]], "at_a_height_of_0.0_ang": ["Ni 0.000 0.000 0.000", "Pt -2.702 -0.024 0.000", "Pt -1.330 2.353 0.000", "Pt 2.732 -0.006 0.000", "Pt 1.371 -2.363 0.000", "Pt -1.359 0.785 -2.260", "Pt -1.359 0.785 2.260", "Pt 0.012 -1.598 -2.255", "Pt 0.012 -1.598 2.255", "Pt 1.390 0.789 -2.255", "Pt 1.390 0.789 2.255", "Pt 1.397 2.402 0.000", "Pt -1.381 -2.411 0.000", "Pt -2.788 -1.628 -2.292", "Pt -2.788 -1.628 2.292", "Pt 0.016 3.228 -2.292", "Pt 0.016 3.228 2.292", "Pt 2.817 -1.626 -2.288", "Pt 2.817 -1.626 2.288", "Pt -4.158 2.400 0.000", "Pt -2.755 3.201 -2.292", "Pt -2.755 3.201 2.292", "Pt -4.150 0.785 -2.292", "Pt -4.150 0.785 2.292", "Pt -1.377 -0.814 -4.538", "Pt -1.377 -0.814 4.538", "Pt 0.016 1.599 -4.538", "Pt 0.016 1.599 4.538", "Pt 1.409 -0.813 -4.537", "Pt 1.409 -0.813 4.537"], "at_the_reference": ["Ni 0.000 0.000 0.000", "Pt 1.367 0.789 -2.219", "Pt -1.367 -0.789 2.219", "Pt 1.367 -0.789 2.219", "Pt 0.000 -1.578 -2.219", "Pt 0.000 1.578 2.219", "Pt -1.367 0.789 -2.219", "Pt 1.379 2.389 0.000", "Pt 2.759 0.000 0.000", "Pt -1.379 -2.389 0.000", "Pt 1.379 -2.389 0.000", "Pt -2.759 0.000 0.000", "Pt -1.379 2.389 0.000", "Pt 2.802 1.618 2.268", "Pt -2.802 -1.618 -2.268", "Pt 0.000 -3.236 2.268", "Pt 2.802 -1.618 -2.268", "Pt -2.802 1.618 2.268", "Pt 0.000 3.236 -2.268", "Pt 1.393 0.805 4.515", "Pt -1.393 -0.805 -4.515", "Pt 0.000 -1.609 4.515", "Pt 1.393 -0.805 -4.515", "Pt -1.393 0.805 4.515", "Pt 0.000 1.609 -4.515", "Pt -4.163 -0.791 2.266", "Pt 2.766 3.210 -2.266", "Pt -2.766 -3.210 2.266", "Pt 4.163 0.791 -2.266", "Pt -1.397 -4.000 -2.266"]}, "run_times": ["r²SCAN relaxation of the perfect crystal, in the DFT code (1 atoms): 16 s on 8 vCPUs (AMD EPYC).", "r²SCAN relaxation of a fault, with single points of it and of the perfect crystal, in the DFT code, in which at least one calculation stopped for want of memory (16 atoms): 1,510 s on 16 vCPUs (Intel Xeon).", "a search of a guest's sites and forms on the learned potential PET-MAD (192 atoms): 100 s on 16 vCPUs (AMD EPYC).", "r²SCAN runs of the wide cell without a guest, in the DFT code (192 atoms): 602 s on 16 vCPUs (Intel Xeon).", "r²SCAN runs of the wide cell without a guest, in the DFT code (192 atoms): 38 s on one H100.", "r²SCAN relaxation and single point of a guest at one site, in the DFT code, 5 runs (192 atoms): 319 to 674 s each on one H100.", "PBEsol search for the perfect crystal's volume, in the DFT code (1 atoms): 5 s on 8 vCPUs (AMD EPYC).", "PBEsol single points on r²SCAN's structures, in the DFT code, 3 runs (192 atoms): 880 to 4,243 s each on 16 vCPUs (Intel Xeon 6975P-C, Intel Xeon Platinum 8259CL).", "PBEsol single points on r²SCAN's structures, in the DFT code (192 atoms): 55 s on one H100.", "RPBE search for the perfect crystal's volume, in the DFT code (1 atoms): 5 s on 8 vCPUs (AMD EPYC).", "RPBE single points on r²SCAN's structures, in the DFT code (192 atoms): 1,025 s on 16 vCPUs (Intel Xeon 6975P-C).", "RPBE single points on r²SCAN's structures, in the DFT code, 3 runs (192 atoms): 42 to 58 s each on one H100."]}